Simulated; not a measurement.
{"formula": "YPdGa", "space_group": "Pnma", "property": "vacancy", "of": {"defect": "Pd vacancy", "charge": 0}, "method": {"name": "r²SCAN supercell, relaxed in a fixed cell", "program": "dft", "known_error": "In 25 pure metals the vacancy's energy was 0.3 eV from the measured one on average and up to 1.1 eV off; no alloy or metallic compound was checked, and of magnetic compounds only two oxides, whose O vacancies were 0.3 and 0.9 eV too high."}, "notes": ["It is in a supercell of 48 atoms that repeats every 10.3 Å.", "In the compound the chemical potential of Pd is at most its element's, and wherever it is lower, the vacancy costs less by as much."], "caution": "The crystal's structure or ground state is in some doubt; see the notes after the results.", "values": {"formation_energy_with_its_atom_put_in_its_element_eV": 2.5, "the_same_with_no_atom_moved_eV": 2.57, "element_as": "fcc Pd (space group Fm-3m, ferromagnetic in r²SCAN, unlike the real metal; the moments lower that metal by about 10 meV per Pd atom)", "change_of_net_moment_muB": 0.0}, "structure": {"cell": {"a": 6.986, "b": 4.46, "c": 7.548}, "sites": [["Y", "4c", 0.015, 0.25, 0.2018], ["Pd", "4c", 0.2891, 0.25, 0.9085], ["Ga", "4c", 0.1826, 0.25, 0.5796]], "relaxed_in": "r²SCAN", "starting_structure": "a calculated one from the Materials Project"}, "ground_state": {"method": "r²SCAN", "program": "dft", "energy_above_hull_meV_per_atom": 0, "magnetic_order": "none"}, "notes_on_the_results": {"notes": ["Relaxing moves the nearest atoms: 4 Ga by under 0.01 Å on average; 3 Y by 0.03 Å inwards.", "A learned potential (PET-OMat) gave DFT its first guess, and found no other low minimum by pushing the atoms around this vacancy.", "The remaining notes are on the crystal's structure and ground state.", "Learned potentials relaxed some other structures of this formula and put them higher, and DFT didn't calculate them, so one may still be lower."]}, "run_times": {"this_property": ["The learned potential PET-OMat, relaxations of a supercell with a vacancy (47 atoms, 1 defect position): 40 s on 16 vCPUs (AMD EPYC).", "r²SCAN relaxation in a fixed cell, 2 runs (16 k-points, 4 steps): 31 s (47 atoms) and 37 s (48 atoms) on 16 vCPUs (AMD EPYC).", "r²SCAN single point, 5 runs: from 22 s (12 atoms, 768 k-points) to 2.6 min (47 atoms, 192 k-points) on 16 vCPUs (AMD EPYC), summing to 5.4 min.", "r²SCAN single point (12 atoms, 64 k-points): 11 s on 4 vCPUs (AMD EPYC).", "Together these used 1.9 vCPU-hours.", "Its runs, timed or not, include those on the perfect crystal, but not any shared ones behind its element's energy."]}}